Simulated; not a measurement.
{"case": "Si in place of Ga at the interface of Pd(001) on GaN(0001)", "method": "The results below are calculated by density functional theory, and not measured. Each follows the name of its functional. The learned potential PET-MAD relaxed 102 starting structures. From its lowest and displacements of the best, r²SCAN in our DFT code (PAW, 500 eV, Gaussian smearing of 0.1 eV) relaxed 19 to 0.02 eV/Å on a shifted 4×2 k-mesh, and gave the listed sites' values on 7×4. The slab has a dipole correction. Its two ends are held, at the distance that PET-MAD's relaxation or else the clean cell gave, unless r²SCAN's stress across it was over 0.3 GPa and so reset that. HSE06, also in our DFT code, ran on the whole cell at r²SCAN's structures. Its value is its difference from r²SCAN on 2×2, added to r²SCAN's. Taking that on 2×2 with another shift instead moves the energies and shifts that are given by up to 0.05 eV. For 3 of HSE06's sites our DFT code warned that a state with a gap or unpaired electrons might lie lower, which wasn't pursued. Band edges are the bulk crystal's in the same functional, placed in the cell by the potential at its atoms. For the lower density, only each region's lowest site, and any undistorted rival of a distorted one, were relaxed again by r²SCAN in a wider cell, with spin where they had it and values on 3×3. The meshes leave a change of under about 0.03 eV between the densities unresolved. A site has spin only where a moment is given. Nothing has spin–orbit coupling.", "check_against_measurements": "Too few measurements were found to check this method on compounds: r²SCAN missed 5 measured shifts of the barrier, all but one by hydrogen at an unknown density, by 0.06 eV (root mean square), against 0.14 eV for guessing no change. At contacts on Si and Ge the same method failed its checks of both segregation energies and shifts. No measurement tested a segregation or partition energy at a contact on a compound, which site is lowest, the barriers themselves, or any value in HSE06 or at the lower density.", "numerical_checks": "In 24 cases at contacts, r²SCAN single points in VASP came within 0.08 eV of our DFT code's for one segregation energy each and any shift, and a finer k-mesh moved those by up to 0.04 eV. A longer search found no lower site for that energy but for a form of Se in Si that only a dense sheet can take. A slab thinner by a fifth moved four dopants' energies at one contact by up to 0.07 eV from the semiconductor's interior and 0.13 eV from the metal's.", "limits": "This is one ordered interface at 0 K, with one dopant atom in each cell. It has no steps, dislocations, vacancies, clusters or second phases, which can dominate a real sample, and nothing tests whether so much of the dopant would dissolve.", "interface": "Calculated figures here are r²SCAN's, unless another method is named. Pd (fcc, space group Fm-3m, with a = 3.91 Å before straining) is laid with its (001) face on GaN(0001), and its [1 1 0] direction along the semiconductor's [−2 1 1 0]. The semiconductor has r²SCAN's own lattice, and the contact is strained to fit it, by +2.5% along that direction and −0.3% across it, with a shear strain of 3.2%. This orientation was picked because it fits a small cell, and needn't be the one in which a real film grows. The GaN ends in a plane of 8 Ga. The next plane has 9 Pd, and the one over it 9 Pd. The bonds from the semiconductor to the contact, up to 1.2 times the sum of the covalent radii, are 21 Ga–Pd of 2.52 to 3.09 Å. The slab has 24 Å of the semiconductor under 15 Å of the contact. The contact's far face is held on the strained crystal's sites, and is bare. The clean slab is calculated without spin, though r²SCAN would give the contact moments of up to 0.4 μB an atom, which the real metal lacks. Hydrogen closes 6 of the 8 bonds of the semiconductor's far face, and lone pairs fill the rest. A thick or doped crystal would screen the semiconductor's polarisation, but this slab doesn't, so an electron's energy falls by 0.035 eV for each Å of depth. The learned potential PET-MAD searched over where the contact begins and how the two lie, with single atoms of Pd added or removed, and r²SCAN relaxed 3 of its lowest structures. The lowest of those was taken. Short anneals with that potential then found no lower arrangement of the same atoms. The search may have missed a lower structure, and kept only abrupt ones, so any mixing or further reaction of the two crystals is left out. The structure wasn't compared with a measured one.", "definitions": "The segregation energy is that of the cell with Si on the lowest site found at the interface, less that with it on the lowest found in one side's interior, both in place of Ga. It is negative where the dopant prefers the interface, which reaches from about 3.9 Å under the boundary to 4.0 Å over it. The boundary is the height at which GaN, below, meets Pd. The energies in sites count from that lowest site at the interface. Every cell is neutral and has one dopant, so in an interior too the dopants form a sheet. Its carriers can pass to the other side, 1 to 2 nm away, so that reference isn't a bulk crystal's at a set Fermi level. The shift is the doped cell's barrier for electrons less the clean cell's, from the electrostatic potential at the deep atoms of each side, so that it includes any band bending in the first 1 to 2 nm. The barrier for holes changes by as much the other way. A barrier lies between the Fermi level and a band edge of bulk GaN, and is negative where the Fermi level is in that band. It wasn't tried in place of N or Pd or as an interstitial, where it may lie lower.", "warnings": ["HSE06 had a coarse k-mesh here, on which other contacts' shifts were up to about 0.1 eV off.", "Inside GaN the dopant trades some charge with Pd, which lowers that reference by an amount that depends on its depth and density.", "Some of these results are doubtful; see the notes after them."], "dopant_density_in_1e14_per_cm2": 1.42, "segregation_energy_eV": {"from the interior of GaN": {"r2SCAN": -1.32, "HSE06": -1.47}}, "electron_barrier_shift_eV": {"r2SCAN": -0.6, "HSE06": -0.68}, "lowest_site_at_the_interface": {"relaxed_in": "r2SCAN", "place": "the third atomic layer of GaN", "sort": "in place of Ga", "height_over_the_boundary_A": -3.7, "neighbours": "4 N at 1.73 to 1.80 Å", "replaces_atom": 137}, "barriers_eV": {"r2SCAN": {"clean": {"for electrons": 1.34, "for holes": 1.01}, "doped": {"for electrons": 0.74, "for holes": 1.61}}, "HSE06": {"clean": {"for electrons": 1.81, "for holes": 1.38}, "doped": {"for electrons": 1.13, "for holes": 2.06}}}, "at_a_lower_density_in_r2SCAN": {"dopant_density_in_1e14_per_cm2": 0.71, "segregation_energy_eV": {"from the interior of GaN": -1.09}, "electron_barrier_shift_eV": -0.28, "neighbours_at_the_interface": "4 N at 1.74 to 1.79 Å"}, "sites": [{"relaxed_in": "r2SCAN", "place": "the interior of GaN", "sort": "in place of Ga", "height_over_the_boundary_A": -14.1, "neighbours": "4 N at 1.77 to 1.80 Å", "replaces_atom": 71, "counts_as_the_interface": false, "energy_eV": {"r2SCAN": 1.32, "HSE06": 1.47}, "raises_the_upper_ends_levels_against_the_lowers_by_eV": {"r2SCAN": 1.24}}, {"relaxed_in": "r2SCAN", "place": "the fifth atomic layer of GaN", "sort": "in place of Ga", "height_over_the_boundary_A": -6.3, "neighbours": "4 N at 1.75 to 1.80 Å", "replaces_atom": 127, "counts_as_the_interface": false, "energy_eV": {"r2SCAN": 0.51}, "raises_the_upper_ends_levels_against_the_lowers_by_eV": {"r2SCAN": 0.91}}, {"relaxed_in": "r2SCAN", "place": "the third atomic layer of GaN", "sort": "in place of Ga", "height_over_the_boundary_A": -3.7, "neighbours": "4 N at 1.73 to 1.80 Å", "replaces_atom": 137, "counts_as_the_interface": true, "energy_eV": {"r2SCAN": 0.0, "HSE06": 0.0}, "electron_barrier_shift_eV": {"r2SCAN": -0.6, "HSE06": -0.68}}, {"relaxed_in": "r2SCAN", "place": "the third atomic layer of GaN", "sort": "in place of Ga", "height_over_the_boundary_A": -3.7, "neighbours": "4 N at 1.74 to 1.80 Å", "replaces_atom": 125, "counts_as_the_interface": true, "energy_eV": {"r2SCAN": 0.06, "HSE06": 0.06}, "electron_barrier_shift_eV": {"r2SCAN": -0.59, "HSE06": -0.67}}, {"relaxed_in": "r2SCAN", "place": "the first atomic layer of GaN", "sort": "in place of Ga", "height_over_the_boundary_A": -1.1, "neighbours": "3 N at 1.79 to 1.82 Å and 2 Pd at 2.41 to 2.59 Å", "replaces_atom": 124, "counts_as_the_interface": true, "energy_eV": {"r2SCAN": 0.34}, "electron_barrier_shift_eV": {"r2SCAN": -0.14}}, {"relaxed_in": "r2SCAN", "place": "the first atomic layer of GaN", "sort": "in place of Ga", "height_over_the_boundary_A": -1.1, "neighbours": "3 N at 1.79 to 1.82 Å and 2 Pd at 2.42 to 2.59 Å", "replaces_atom": 130, "counts_as_the_interface": true, "energy_eV": {"r2SCAN": 0.36}, "electron_barrier_shift_eV": {"r2SCAN": -0.14}}], "change_in_an_electrons_potential_energy": {"about": "In r²SCAN, with the dopant on that lowest site: the median over the other atoms in slices of 4 Å, against the deep atoms of GaN.", "height_over_the_boundary_A": [-25, -22, -18, -14, -10, -6, -2, 2, 6, 10, 14, 16], "eV": [0.0, 0.0, 0.0, 0.0, 0.0, 0.01, 0.44, 0.58, 0.6, 0.6, 0.6, 0.6]}, "structures": {"about": "Cartesian positions in Å, both relaxed in r²SCAN. The doped one has the lowest site at the interface, and began from PET-MAD's relaxed structure. Atoms count from 1.", "cell": [[-6.3657, 0.0, 0.0], [3.1829, -11.0258, 0.0], [0.0, 0.0, 55.5548]], "boundary_z": 32.58, "held_atoms": [1, 2, 9, 10, 17, 18, 25, 26, 33, 34, 41, 42, 49, 50, 57, 58, 65, 66, 67, 68, 69, 70, 198, 199, 204, 205, 210, 211, 216, 217, 222, 223, 228, 229, 234, 235, 240, 241, 246, 247], "clean": ["Ga -1.651 -8.303 8.101", "N -3.171 -9.187 7.460", "Ga -1.584 -8.268 13.301", "N -1.573 -8.263 10.058", "Ga -3.173 -9.185 10.696", "N -3.174 -9.185 12.648", "N -1.584 -8.268 15.247", "Ga -3.175 -9.187 15.895", "Ga -3.171 -5.426 8.103", "N 1.604 -6.429 7.519", "Ga -3.174 -5.508 13.301", "N -3.172 -5.521 10.059", "Ga 1.606 -6.434 10.714", "N 1.600 -6.429 12.657", "N -3.175 -5.511 15.247", "Ga 1.600 -6.430 15.895", "Ga -4.698 -2.791 8.101", "N 0.012 -3.673 7.520", "Ga -4.763 -2.756 13.301", "N -4.770 -2.750 10.058", "Ga 0.010 -3.662 10.713", "N 0.009 -3.674 12.657", "N -4.766 -2.755 15.247", "Ga 0.008 -3.673 15.895", "Ga 1.675 -8.303 8.100", "N 0.012 -9.180 7.522", "Ga 1.602 -8.268 13.301", "N 1.594 -8.263 10.057", "Ga 0.010 -9.176 10.714", "N 0.009 -9.187 12.657", "N 1.600 -8.268 15.247", "Ga 0.008 -9.186 15.895", "Ga 0.012 -5.518 8.144", "N -1.581 -6.430 7.519", "Ga 0.009 -5.511 13.305", "N 0.010 -5.507 10.061", "Ga -1.585 -6.434 10.714", "N -1.581 -6.429 12.657", "N 0.008 -5.511 15.249", "Ga -1.584 -6.430 15.895", "Ga -1.644 -2.791 8.101", "N -3.171 -3.669 7.463", "Ga -1.584 -2.756 13.301", "N -1.575 -2.750 10.059", "Ga -3.173 -3.673 10.697", "N -3.174 -3.673 12.649", "N -1.584 -2.755 15.247", "Ga -3.175 -3.674 15.895", "Ga 0.012 -11.021 8.145", "N -4.764 -0.917 7.519", "Ga 0.009 -11.024 13.304", "N 0.010 -11.023 10.062", "Ga -4.772 -0.921 10.714", "N -4.764 -0.916 12.657", "N 0.008 -11.024 15.249", "Ga -4.767 -0.917 15.895", "Ga -3.171 -10.947 8.100", "N -1.578 -0.917 7.519", "Ga -3.174 -11.021 13.301", "N -6.355 -0.004 10.058", "Ga -1.573 -0.921 10.714", "N -1.583 -0.916 12.657", "N -3.175 -11.024 15.247", "Ga -1.583 -0.917 15.895", "H 1.619 -6.418 6.500", "H 0.011 -3.691 6.502", "H 0.011 -9.200 6.503", "H -1.595 -6.419 6.500", "H -4.747 -0.907 6.501", "H -1.595 -0.907 6.501", "Ga -1.585 -8.269 18.488", "N -3.176 -9.187 17.840", "Ga -1.587 -8.270 23.672", "N -1.586 -8.269 20.433", "Ga -3.178 -9.188 21.081", "N -3.179 -9.189 23.026", "Ga -3.176 -5.512 18.488", "N 1.598 -6.431 17.840", "Ga -3.178 -5.513 23.673", "N -3.178 -5.513 20.433", "Ga 1.597 -6.432 21.081", "N 1.596 -6.432 23.026", "Ga -4.768 -2.756 18.488", "N 0.007 -3.674 17.840", "Ga -4.770 -2.757 23.674", "N -4.769 -2.756 20.433", "Ga 0.006 -3.675 21.081", "N 0.004 -3.676 23.026", "Ga 1.598 -8.268 18.488", "N 0.007 -9.187 17.840", "Ga 1.595 -8.270 23.674", "N 1.597 -8.269 20.433", "Ga 0.006 -9.188 21.080", "N 0.005 -9.188 23.025", "Ga 0.007 -5.512 18.487", "N -1.585 -6.431 17.840", "Ga 0.004 -5.513 23.673", "N 0.006 -5.513 20.433", "Ga -1.586 -6.431 21.080", "N -1.587 -6.432 23.025", "Ga -1.585 -2.756 18.488", "N -3.176 -3.674 17.841", "Ga -1.588 -2.757 23.672", "N -1.586 -2.756 20.433", "Ga -3.178 -3.675 21.080", "N -3.179 -3.676 23.026", "Ga 0.007 -11.025 18.487", "N -4.768 -0.918 17.840", "Ga 0.004 -11.026 23.672", "N 0.005 -11.026 20.433", "Ga -4.769 -0.919 21.080", "N -4.770 -0.919 23.026", "Ga -3.176 -11.025 18.488", "N -1.585 -0.918 17.840", "Ga -3.179 -11.026 23.675", "N -3.177 -11.025 20.433", "Ga -1.586 -0.919 21.080", "N -1.587 -0.919 23.026", "Ga -1.583 -8.270 28.875", "N -1.588 -8.270 25.616", "Ga -3.177 -9.188 26.267", "N -3.176 -9.187 28.213", "N -1.572 -8.263 30.833", "Ga -3.195 -9.195 31.464", "Ga -3.177 -5.516 28.865", "N -3.179 -5.514 25.618", "Ga 1.595 -6.431 26.265", "N 1.595 -6.431 28.211", "N -3.171 -5.505 30.819", "Ga 1.585 -6.441 31.477", "Ga -4.774 -2.761 28.853", "N -4.771 -2.758 25.620", "Ga 0.001 -3.675 26.265", "N -0.002 -3.675 28.210", "N -4.773 -2.749 30.799", "Ga 0.002 -3.680 31.515", "Ga 1.589 -8.273 28.848", "N 1.594 -8.271 25.621", "Ga 0.001 -9.191 26.266", "N -0.002 -9.193 28.211", "N 1.596 -8.271 30.784", "Ga 0.023 -9.182 31.583", "Ga -0.002 -5.514 28.856", "N 0.002 -5.514 25.619", "Ga -1.589 -6.435 26.267", "N -1.591 -6.437 28.213", "N 0.009 -5.517 30.797", "Ga -1.576 -6.430 31.560", "Ga -1.590 -2.755 28.868", "N -1.590 -2.757 25.617", "Ga -3.179 -3.677 26.268", "N -3.179 -3.679 28.215", "N -1.579 -2.757 30.817", "Ga -3.187 -3.674 31.514", "Ga 0.005 -11.024 28.876", "N 0.003 -11.026 25.616", "Ga -4.769 -0.919 26.267", "N -4.767 -0.919 28.214", "N 0.017 -11.022 30.832", "Ga -4.788 -0.921 31.478", "Ga -6.368 -0.005 28.847", "N -3.180 -11.027 25.621", "Ga -1.591 -0.920 26.265", "N -1.595 -0.921 28.210", "N -3.184 -11.022 30.786", "Ga -1.578 -0.914 31.561", "Pd 1.801 -9.853 33.587", "Pd -2.600 -10.452 35.563", "Pd -3.825 -0.038 37.519", "Pd -2.052 -8.637 33.638", "Pd -0.114 -9.221 35.594", "Pd 1.839 -9.832 37.515", "Pd 0.381 -7.385 33.591", "Pd -4.011 -8.010 35.554", "Pd -2.058 -8.615 37.516", "Pd 0.058 -1.286 33.605", "Pd -4.365 -1.871 35.570", "Pd -2.408 -2.487 37.518", "Pd -3.832 -0.032 33.640", "Pd -1.880 -0.648 35.591", "Pd 0.071 -1.260 37.513", "Pd -4.871 -3.747 33.615", "Pd -2.947 -4.319 35.577", "Pd -0.991 -4.935 37.515", "Pd -2.424 -2.462 33.631", "Pd -0.463 -3.106 35.576", "Pd -4.882 -3.715 37.511", "Pd -3.452 -6.202 33.625", "Pd -1.529 -6.770 35.588", "Pd 0.424 -7.382 37.515", "Pd -1.019 -4.915 33.615", "Pd 0.950 -5.563 35.559", "Pd -3.471 -6.166 37.511", "Pd -1.874 -0.652 39.434", "Pd 0.071 -1.266 41.363", "Pd -4.347 -1.881 43.294", "Pd -2.399 -2.497 45.216", "Pd -0.452 -3.114 47.128", "Pd -4.872 -3.726 49.055", "Pd -2.584 -10.451 39.438", "Pd -3.818 -0.041 41.363", "Pd -1.871 -0.657 43.293", "Pd 0.076 -1.272 45.216", "Pd -4.342 -1.889 47.128", "Pd -2.397 -2.501 49.055", "Pd -0.107 -9.225 39.434", "Pd 1.839 -9.841 41.363", "Pd -2.579 -10.457 43.294", "Pd -3.813 -0.047 45.216", "Pd -1.866 -0.663 47.128", "Pd 0.079 -1.276 49.055", "Pd -0.458 -3.104 39.434", "Pd -4.880 -3.716 41.364", "Pd -2.933 -4.331 43.294", "Pd -0.985 -4.948 45.216", "Pd 0.963 -5.564 47.128", "Pd -3.458 -6.176 49.055", "Pd -4.353 -1.876 39.437", "Pd -2.403 -2.492 41.363", "Pd -0.456 -3.107 43.293", "Pd -4.875 -3.722 45.216", "Pd -2.927 -4.339 47.128", "Pd -0.982 -4.951 49.055", "Pd 0.956 -5.554 39.437", "Pd -3.465 -6.166 41.364", "Pd -1.518 -6.781 43.294", "Pd 0.430 -7.398 45.216", "Pd -3.988 -8.014 47.128", "Pd -2.043 -8.627 49.055", "Pd -2.939 -4.325 39.434", "Pd -0.990 -4.941 41.363", "Pd 0.958 -5.557 43.294", "Pd -3.460 -6.173 45.217", "Pd -1.513 -6.789 47.128", "Pd 0.433 -7.402 49.055", "Pd -3.997 -8.002 39.439", "Pd -2.049 -8.616 41.364", "Pd -0.103 -9.232 43.293", "Pd 1.844 -9.848 45.216", "Pd -2.574 -10.464 47.128", "Pd -3.811 -0.051 49.055", "Pd -1.524 -6.774 39.433", "Pd 0.425 -7.391 41.363", "Pd -3.993 -8.007 43.294", "Pd -2.045 -8.623 45.217", "Pd -0.098 -9.239 47.128", "Pd 1.847 -9.852 49.055"], "doped": ["Ga -1.651 -8.303 8.122", "N -3.171 -9.187 7.481", "Ga -1.580 -8.268 13.320", "N -1.571 -8.262 10.078", "Ga -3.170 -9.185 10.715", "N -3.170 -9.185 12.668", "N -1.578 -8.268 15.265", "Ga -3.169 -9.187 15.913", "Ga -3.171 -5.426 8.124", "N 1.604 -6.429 7.539", "Ga -3.170 -5.508 13.319", "N -3.170 -5.521 10.080", "Ga 1.608 -6.434 10.734", "N 1.603 -6.429 12.676", "N -3.169 -5.511 15.265", "Ga 1.606 -6.430 15.913", "Ga -4.698 -2.791 8.121", "N 0.012 -3.673 7.541", "Ga -4.759 -2.755 13.320", "N -4.768 -2.750 10.078", "Ga 0.013 -3.662 10.733", "N 0.013 -3.674 12.676", "N -4.760 -2.755 15.265", "Ga 0.014 -3.673 15.913", "Ga 1.675 -8.303 8.121", "N 0.012 -9.180 7.542", "Ga 1.606 -8.268 13.320", "N 1.596 -8.262 10.078", "Ga 0.013 -9.175 10.734", "N 0.013 -9.187 12.676", "N 1.606 -8.268 15.266", "Ga 0.014 -9.186 15.912", "Ga 0.012 -5.518 8.164", "N -1.581 -6.430 7.539", "Ga 0.013 -5.511 13.324", "N 0.012 -5.507 10.081", "Ga -1.583 -6.434 10.734", "N -1.577 -6.429 12.676", "N 0.014 -5.511 15.267", "Ga -1.578 -6.430 15.912", "Ga -1.644 -2.791 8.122", "N -3.171 -3.669 7.484", "Ga -1.580 -2.755 13.320", "N -1.573 -2.750 10.079", "Ga -3.170 -3.673 10.716", "N -3.170 -3.673 12.668", "N -1.578 -2.755 15.265", "Ga -3.169 -3.673 15.913", "Ga 0.012 -11.021 8.166", "N -4.764 -0.917 7.540", "Ga 0.013 -11.024 13.323", "N 0.013 -11.023 10.083", "Ga -4.770 -0.921 10.733", "N -4.761 -0.916 12.676", "N 0.014 -11.024 15.267", "Ga -4.761 -0.917 15.912", "Ga -3.171 -10.947 8.121", "N -1.578 -0.917 7.540", "Ga -3.170 -11.021 13.320", "N -6.353 -0.004 10.078", "Ga -1.570 -0.921 10.734", "N -1.579 -0.916 12.676", "N -3.169 -11.024 15.265", "Ga -1.577 -0.917 15.912", "H 1.619 -6.418 6.521", "H 0.011 -3.691 6.522", "H 0.011 -9.200 6.524", "H -1.595 -6.419 6.521", "H -4.747 -0.907 6.521", "H -1.595 -0.907 6.521", "Ga -1.577 -8.267 18.503", "N -3.168 -9.187 17.858", "Ga -1.573 -8.272 23.694", "N -1.576 -8.267 20.448", "Ga -3.165 -9.188 21.094", "N -3.162 -9.188 23.039", "Ga -3.167 -5.512 18.504", "N 1.606 -6.430 17.858", "Ga -3.169 -5.512 23.690", "N -3.166 -5.512 20.450", "Ga 1.607 -6.429 21.092", "N 1.608 -6.429 23.036", "Ga -4.760 -2.755 18.505", "N 0.015 -3.674 17.858", "Ga -4.757 -2.754 23.691", "N -4.759 -2.756 20.450", "Ga 0.016 -3.675 21.098", "N 0.017 -3.676 23.042", "Ga 1.606 -8.268 18.504", "N 0.015 -9.187 17.858", "Ga 1.609 -8.269 23.668", "N 1.607 -8.269 20.450", "Ga 0.014 -9.188 21.093", "N 0.014 -9.188 23.037", "Ga 0.014 -5.512 18.504", "N -1.577 -6.430 17.856", "Ga 0.019 -5.513 23.691", "N 0.014 -5.512 20.449", "Ga -1.576 -6.432 21.100", "N -1.575 -6.434 23.049", "Ga -1.577 -2.755 18.505", "N -3.168 -3.674 17.858", "Ga -1.575 -2.758 23.689", "N -1.576 -2.755 20.451", "Ga -3.167 -3.675 21.097", "N -3.167 -3.676 23.041", "Ga 0.015 -11.025 18.504", "N -4.760 -0.918 17.857", "Ga 0.018 -11.023 23.690", "N 0.015 -11.026 20.449", "Ga -4.759 -0.918 21.098", "N -4.757 -0.916 23.044", "Ga -3.168 -11.025 18.504", "N -1.577 -0.918 17.857", "Ga -3.166 -11.024 23.693", "N -3.167 -11.026 20.449", "Ga -1.576 -0.918 21.098", "N -1.574 -0.917 23.043", "Ga -1.562 -8.235 28.916", "N -1.571 -8.278 25.651", "Ga -3.179 -9.181 26.273", "N -3.275 -9.108 28.244", "N -1.553 -8.269 30.825", "Ga -3.193 -9.191 31.473", "Ga -3.158 -5.528 28.903", "N -3.172 -5.518 25.637", "Ga 1.611 -6.449 26.273", "N 1.613 -6.583 28.241", "N -3.158 -5.511 30.821", "Ga 1.596 -6.460 31.485", "Ga -4.756 -2.742 28.886", "N -4.756 -2.749 25.633", "Ga 0.020 -3.673 26.284", "N 0.032 -3.691 28.216", "N -4.756 -2.737 30.805", "Ga 0.020 -3.680 31.552", "Si 1.616 -8.266 28.844", "N 1.610 -8.270 25.605", "Ga 0.036 -9.182 26.276", "N 0.141 -9.110 28.249", "N 1.628 -8.267 30.577", "Ga 0.062 -9.170 31.599", "Ga 0.014 -5.526 28.890", "N 0.025 -5.518 25.638", "Ga -1.574 -6.429 26.281", "N -1.573 -6.433 28.211", "N 0.027 -5.521 30.797", "Ga -1.558 -6.436 31.610", "Ga -1.573 -2.774 28.901", "N -1.575 -2.761 25.629", "Ga -3.168 -3.675 26.287", "N -3.178 -3.695 28.221", "N -1.563 -2.762 30.826", "Ga -3.176 -3.678 31.551", "Ga 0.046 -11.018 28.919", "N 0.022 -11.015 25.636", "Ga -4.753 -0.910 26.285", "N -4.748 -0.866 28.220", "N 0.039 -11.012 30.837", "Ga -4.774 -0.913 31.517", "Ga -6.371 -0.002 28.884", "N -3.168 -11.018 25.641", "Ga -1.576 -0.926 26.283", "N -1.578 -0.931 28.215", "N -3.170 -11.019 30.787", "Ga -1.563 -0.916 31.607", "Pd 1.795 -9.855 33.550", "Pd -2.604 -10.463 35.567", "Pd -3.817 -0.049 37.524", "Pd -2.057 -8.653 33.643", "Pd -0.108 -9.229 35.590", "Pd 1.844 -9.842 37.524", "Pd 0.389 -7.414 33.549", "Pd -4.011 -8.030 35.555", "Pd -2.051 -8.629 37.521", "Pd 0.065 -1.309 33.620", "Pd -4.360 -1.890 35.588", "Pd -2.402 -2.505 37.525", "Pd -3.832 -0.053 33.670", "Pd -1.872 -0.652 35.595", "Pd 0.076 -1.272 37.519", "Pd -4.859 -3.769 33.633", "Pd -2.944 -4.348 35.585", "Pd -0.985 -4.959 37.519", "Pd -2.421 -2.473 33.655", "Pd -0.457 -3.126 35.591", "Pd -4.876 -3.737 37.517", "Pd -3.445 -6.232 33.621", "Pd -1.520 -6.792 35.585", "Pd 0.430 -7.400 37.523", "Pd -1.015 -4.923 33.631", "Pd 0.955 -5.597 35.555", "Pd -3.466 -6.188 37.519", "Pd -1.866 -0.664 39.440", "Pd 0.079 -1.278 41.365", "Pd -4.342 -1.890 43.296", "Pd -2.396 -2.502 45.218", "Pd -0.452 -3.114 47.128", "Pd -4.872 -3.726 49.055", "Pd -2.575 -10.464 39.444", "Pd -3.810 -0.054 41.367", "Pd -1.866 -0.666 43.294", "Pd 0.078 -1.276 45.218", "Pd -4.342 -1.889 47.128", "Pd -2.397 -2.501 49.055", "Pd -0.100 -9.238 39.442", "Pd 1.847 -9.853 41.368", "Pd -2.573 -10.466 43.297", "Pd -3.811 -0.052 45.218", "Pd -1.866 -0.663 47.128", "Pd 0.079 -1.276 49.055", "Pd -0.451 -3.119 39.437", "Pd -4.873 -3.726 41.366", "Pd -2.928 -4.338 43.296", "Pd -0.982 -4.951 45.217", "Pd 0.963 -5.564 47.128", "Pd -3.458 -6.176 49.055", "Pd -4.345 -1.890 39.440", "Pd -2.396 -2.504 41.364", "Pd -0.451 -3.114 43.295", "Pd -4.872 -3.726 45.218", "Pd -2.927 -4.339 47.128", "Pd -0.982 -4.951 49.055", "Pd 0.961 -5.569 39.445", "Pd -3.458 -6.177 41.370", "Pd -1.513 -6.789 43.297", "Pd 0.432 -7.402 45.217", "Pd -3.988 -8.014 47.128", "Pd -2.043 -8.627 49.055", "Pd -2.932 -4.344 39.440", "Pd -0.983 -4.953 41.367", "Pd 0.963 -5.564 43.297", "Pd -3.458 -6.176 45.218", "Pd -1.513 -6.789 47.128", "Pd 0.433 -7.402 49.055", "Pd -3.989 -8.016 39.449", "Pd -2.042 -8.628 41.370", "Pd -0.098 -9.241 43.296", "Pd 1.847 -9.852 45.217", "Pd -2.573 -10.464 47.128", "Pd -3.811 -0.051 49.055", "Pd -1.517 -6.791 39.441", "Pd 0.431 -7.403 41.370", "Pd -3.988 -8.015 43.297", "Pd -2.043 -8.627 45.218", "Pd -0.098 -9.239 47.128", "Pd 1.847 -9.852 49.055"]}, "notes_on_the_results": {"warnings": ["The built-in field brings a band edge of GaN to r²SCAN's Fermi level deep in the doped slab, where carriers limit the shift.", "The clean cell has a built-in field, so its band edges are followed to the boundary, and in r²SCAN its barriers change by 0.03 eV for each Å by which that is placed differently.", "In r²SCAN a site about halfway to the interior of GaN differs from the like site there by −0.81 eV, so that reference depends on its depth or its neighbours.", "In r²SCAN the segregation energy from GaN changes by +0.23 eV at the lower density, so the main value isn't a lone dopant's."]}, "run_times": ["r²SCAN relaxation in our DFT code, 21 runs (247 atoms): 580 to 4,165 s each on 16 vCPUs (AMD EPYC).", "search of the dopant's sites with the learned potential PET-MAD (247 atoms): 663 s on 16 vCPUs (AMD EPYC).", "r²SCAN single point in our DFT code, 11 runs (247 atoms): 728 to 987 s each on 32 vCPUs (AMD EPYC).", "HSE06 single point in our DFT code, 8 runs (247 atoms): 398 to 702 s each on 60 vCPUs (AMD EPYC, Intel Xeon).", "r²SCAN single point in our DFT code, 8 runs (247 atoms): 223 to 447 s each on 16 vCPUs (AMD EPYC).", "r²SCAN relaxation in our DFT code, 3 runs (494 atoms): 447 to 1,402 s each on 60 vCPUs (AMD EPYC, Intel Xeon).", "r²SCAN single point in our DFT code, 3 runs (494 atoms): 598 to 1,304 s each on 60 vCPUs (AMD EPYC, Intel Xeon).", "r²SCAN band edges of a bulk crystal in our DFT code, 2 runs (4 atoms): 7 to 9 s each on 16 vCPUs (AMD EPYC).", "HSE06 band edges of a bulk crystal in our DFT code (4 atoms): 11 s on 16 vCPUs (AMD EPYC)."]}